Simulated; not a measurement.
{"material": "Cu(111) on La₂O₃(0001) (A-type sesquioxide structure)", "family": "metal films on oxides and halides", "design": {"metal": "Cu(111)", "substrate": "La2O3(0001)"}, "interface": "Cu(111) on La₂O₃(0001) (A-type sesquioxide structure)", "metal_structure": "fcc", "model": "A clean film on a clean face, at 0 K. It is strained to a common cell with at least six of its atoms to a layer, and never to a smaller one or a multiple of that, even where the two lattices match, so it usually meets the face at many different sites. The work of adhesion is the work to part them, or twice the metal's surface energy if that is less. The contact angle follows from it by the Young–Dupré equation.", "method": "r²SCAN+rVV10 with PAW at 450 eV, in the DFT code. The learned potential PET-MAD searched for the face's reconstruction and the film's placing, and DFT relaxed the lowest that it found, with the ceramic's lower half held and the film's outer layers rigid. There is no dipole correction. Each material's crystal and surface energy, and an insulator's band edges, were calculated once beforehand, and aren't among this design's timed runs.", "check_against_measurements": {"summary": "The work of adhesion was compared with published wetting, mostly read at second hand (Harding 1970, Ogino 1973, Li 1992, Gladkikh 2015, and others). Nearly all is of liquid drops, whose works were divided by 0.78, the median ratio of the liquids' measured tensions to the calculated surface energies. On 46 pairs, changes were 0.73 J/m² off, against 0.84 for predicting none, but changes of substrate alone were no better than predicting none, and Fe, Co and Ni on silica came out about 1 J/m² too low. So the least change is supported only for a change of metal. A single contact angle, fitted to all pairs, does better, at 0.60. Pairs that reacted in the laboratory were left out, though some are allowed here, such as Ti on MgO. The angle was not scored, and the height and the barrier are unchecked. Three pairs that were found later, on Y₂O₃ and BaTiO₃, were missed by 0.4 to 0.6 J/m², and leave those figures nearly as they are. Only 16 of the listed crystals were compared, so the rest are unchecked, as are films of Sb, Bi and compounds.", "properties": {"work of adhesion": {"bar": "missed, with an error in a change of 0.73 J/m² where at most 0.45 was allowed, and 73% of signs right where 80% were needed", "least_change_taken_as_resolved": "0.8 J/m²"}}, "failed": {"a work of adhesion's change between two substrates": "an error in a change of 0.68 J/m², against a bar of 0.45 and 0.60 for predicting no change"}}, "work_of_adhesion_J_per_m2": 1.0, "work_to_part_J_per_m2": 1.0, "work_to_part_before_sides_relax_J_per_m2": 1.33, "work_to_part_by_PET_MAD_J_per_m2": 0.74, "given_back_as_sides_relax_J_per_m2": {"film": 0.09, "ceramic": 0.24}, "contact_angle_degrees": 118, "metal_surface_energy_J_per_m2": 1.85, "ceramic_surface_energy_mean_of_both_faces_J_per_m2": 0.98, "first_layer_above_highest_ceramic_atom_angstrom": 2.0, "first_layer_to_nearest_ceramic_atom": {"Cu–O": {"least_angstrom": 2.0, "mean_angstrom": 2.82, "film_atoms": 7, "film_atoms_near_the_least": 2, "near_means_within_angstrom": 0.35}, "Cu–La": {"least_angstrom": 3.08, "mean_angstrom": 3.29, "film_atoms": 7, "film_atoms_near_the_least": 6, "near_means_within_angstrom": 0.35}}, "in_the_top_angstrom_of_a_cell_of_the_bare_face": "1 O and 1 La", "area_angstrom2": 40.1, "film_principal_strains": [0.0214, 0.0214], "angle_as_laid_between_film_shortest_in_plane_bond_and_face_shortest_repeat_degrees": 10.9, "k_mesh": [4, 4, 1], "electron_barrier_with_HSE06_edges_eV": 2.48, "ceramic_HSE06_gap_on_its_mesh_eV": 5.29, "barrier_range_over_the_middle_atoms_eV": 0.3, "barrier_definition": "The bulk's HSE06 conduction edge, lined up on the electrostatic potential at the slab's middle atoms, less the slab's r²SCAN+rVV10 Fermi level. The range is the span of those atoms' line-ups. That span is between single sites of a thin, relaxed slab, and isn't the mean's error. In 173 test designs the innermost atoms alone moved the mean by at most about 0.25 eV.", "bulk_HSE06_and_r2SCAN_edges_seconds_on_16_CPUs": 53, "structure_relaxed_by_PET_MAD": {"cell_angstrom": [[-5.893, -3.402, 0.0], [0.0, -6.805, 0.0], [0.0, 0.0, 29.81]], "elements": ["O", "O", "O", "La", "La", "La", "O", "O", "O", "La", "La", "La", "O", "O", "O", "O", "O", "O", "La", "La", "La", "O", "O", "O", "La", "La", "La", "O", "O", "O", "Cu", "Cu", "Cu", "Cu", "Cu", "Cu", "Cu", "Cu", "Cu", "Cu", "Cu", "Cu", "Cu", "Cu", "Cu", "Cu", "Cu", "Cu", "Cu", "Cu", "Cu", "Cu", "Cu", "Cu", "Cu", "Cu", "Cu", "Cu"], "positions_angstrom": [[-3.923, -4.532, 5.5], [-1.959, -7.935, 5.5], [-5.888, -7.935, 5.5], [-1.947, -5.658, 6.103], [-5.876, -5.658, 6.103], [-3.911, -9.06, 6.103], [-3.948, -6.819, 7.606], [-1.983, -3.417, 7.606], [-0.019, -0.014, 7.606], [-3.925, -4.534, 9.084], [-1.96, -7.936, 9.084], [-5.889, -7.936, 9.084], [-1.964, -5.67, 9.743], [-0.0, -2.268, 9.743], [-3.929, -2.268, 9.743], [-3.983, -4.579, 11.551], [-1.904, -7.946, 11.543], [-0.016, -4.477, 11.543], [-1.972, -5.658, 12.209], [-5.906, -5.675, 12.225], [-3.926, -2.258, 12.214], [-3.58, -7.046, 13.8], [-2.351, -3.565, 13.756], [0.062, -6.342, 13.828], [-3.928, -4.468, 15.235], [-2.005, -1.084, 15.314], [0.008, -4.536, 15.294], [-2.003, -5.605, 16.039], [-0.025, -2.249, 14.795], [-3.898, -2.261, 16.221], [-8.267, -8.852, 17.999], [-10.027, -10.728, 18.22], [-5.776, -9.351, 18.279], [-9.177, -6.317, 18.067], [-7.423, -11.272, 18.336], [-4.984, -4.969, 18.224], [-6.638, -6.854, 18.254], [-9.393, -7.83, 20.118], [-5.225, -6.397, 20.255], [-6.925, -8.344, 20.212], [-10.257, -12.216, 20.237], [-8.602, -10.229, 20.212], [-6.037, -10.765, 20.281], [-7.791, -5.916, 20.242], [-4.66, -3.462, 22.254], [-6.344, -5.407, 22.254], [-8.028, -7.351, 22.254], [-5.502, -7.837, 22.254], [-9.711, -9.295, 22.254], [-7.186, -9.781, 22.254], [-8.869, -11.725, 22.254], [-8.308, -8.809, 24.31], [-9.992, -10.753, 24.31], [-5.783, -9.295, 24.31], [-9.15, -6.379, 24.31], [-7.466, -11.239, 24.31], [-4.941, -4.921, 24.31], [-6.624, -6.865, 24.31]]}, "structure_relaxed_by_DFT": {"cell_angstrom": [[-5.893, -3.402, 0.0], [0.0, -6.805, 0.0], [0.0, 0.0, 29.81]], "elements": ["O", "O", "O", "La", "La", "La", "O", "O", "O", "La", "La", "La", "O", "O", "O", "O", "O", "O", "La", "La", "La", "O", "O", "O", "La", "La", "La", "O", "O", "O", "Cu", "Cu", "Cu", "Cu", "Cu", "Cu", "Cu", "Cu", "Cu", "Cu", "Cu", "Cu", "Cu", "Cu", "Cu", "Cu", "Cu", "Cu", "Cu", "Cu", "Cu", "Cu", "Cu", "Cu", "Cu", "Cu", "Cu", "Cu"], "positions_angstrom": [[-3.923, -4.532, 5.5], [-1.959, -7.935, 5.5], [-5.888, -7.935, 5.5], [-1.947, -5.658, 6.103], [-5.876, -5.658, 6.103], [-3.911, -9.06, 6.103], [-3.948, -6.819, 7.606], [-1.983, -3.417, 7.606], [-0.019, -0.014, 7.606], [-3.925, -4.534, 9.084], [-1.96, -7.936, 9.084], [-5.889, -7.936, 9.084], [-1.964, -5.67, 9.743], [0.0, -2.268, 9.743], [-3.929, -2.268, 9.743], [-3.988, -4.572, 11.564], [-1.915, -7.949, 11.555], [-0.015, -4.481, 11.548], [-1.971, -5.66, 12.199], [-5.912, -5.679, 12.237], [-3.929, -2.259, 12.192], [-3.661, -7.006, 13.77], [-2.286, -3.54, 13.721], [0.024, -6.425, 13.791], [-3.939, -4.483, 15.173], [-2.009, -1.09, 15.244], [0.0, -4.546, 15.242], [-2.015, -5.608, 15.985], [-0.034, -2.26, 14.849], [-3.9, -2.271, 16.151], [-8.236, -8.845, 17.952], [-9.999, -10.726, 18.185], [-5.75, -9.348, 18.232], [-9.132, -6.314, 18.005], [-7.39, -11.266, 18.281], [-4.942, -4.957, 18.198], [-6.592, -6.853, 18.219], [-9.37, -7.834, 20.075], [-5.199, -6.398, 20.21], [-6.895, -8.343, 20.156], [-10.234, -12.218, 20.173], [-8.57, -10.242, 20.152], [-6.013, -10.764, 20.221], [-7.767, -5.916, 20.179], [-4.637, -3.476, 22.182], [-6.321, -5.42, 22.182], [-8.004, -7.364, 22.182], [-5.479, -7.85, 22.182], [-9.688, -9.308, 22.182], [-7.162, -9.794, 22.182], [-8.846, -11.739, 22.182], [-8.285, -8.822, 24.238], [-9.969, -10.767, 24.238], [-5.759, -9.308, 24.238], [-9.127, -6.392, 24.238], [-7.443, -11.253, 24.238], [-4.918, -4.934, 24.238], [-6.601, -6.878, 24.238]]}, "notes_on_the_results": {"warnings": ["The ceramic's top, from which the height is taken, is at its highest O, and 0.38 Å above the bare face's. Of the atoms in its outer 1 Å, 2 of 3 O have risen by 0.21 to 0.38 Å and 1 of 3 O has sunk by 0.92 Å. The rest have kept their heights within 0.1 Å."]}, "run_times": ["search of a film's placings with PET-MAD (58 atoms): 49 s on 16 vCPUs (Intel Xeon).", "r²SCAN+rVV10 relaxation of a slab, 5 runs (28 to 58 atoms): 30 to 218 s each on 16 vCPUs (AMD EPYC).", "r²SCAN+rVV10 levels of a slab (58 atoms): 46 s on 16 vCPUs (AMD EPYC)."]}